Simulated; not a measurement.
{"material": "Re(0001) on YVO₄(100) (zircon structure)", "family": "metal films on oxides and halides", "design": {"metal": "Re(0001)", "substrate": "YVO4(100)"}, "interface": "Re(0001) on YVO₄(100) (zircon structure)", "metal_structure": "hcp", "model": "A clean film on a clean face, at 0 K. It is strained to a common cell with at least six of its atoms to a layer, and never to a smaller one or a multiple of that, even where the two lattices match, so it usually meets the face at many different sites. The work of adhesion is the work to part them, or twice the metal's surface energy if that is less. The contact angle follows from it by the Young–Dupré equation.", "method": "r²SCAN+rVV10 with PAW at 450 eV, in the DFT code. The learned potential PET-MAD searched for the face's reconstruction and the film's placing, and DFT relaxed the lowest that it found, with the ceramic's lower half held and the film's outer layers rigid. There is no dipole correction. Each material's crystal and surface energy, and an insulator's band edges, were calculated once beforehand, and aren't among this design's timed runs.", "check_against_measurements": {"summary": "The work of adhesion was compared with published wetting, mostly read at second hand (Harding 1970, Ogino 1973, Li 1992, Gladkikh 2015, and others). Nearly all is of liquid drops, whose works were divided by 0.78, the median ratio of the liquids' measured tensions to the calculated surface energies. On 46 pairs, changes were 0.73 J/m² off, against 0.84 for predicting none, but changes of substrate alone were no better than predicting none, and Fe, Co and Ni on silica came out about 1 J/m² too low. So the least change is supported only for a change of metal. A single contact angle, fitted to all pairs, does better, at 0.60. Pairs that reacted in the laboratory were left out, though some are allowed here, such as Ti on MgO. The angle was not scored, and the height and the barrier are unchecked. Three pairs that were found later, on Y₂O₃ and BaTiO₃, were missed by 0.4 to 0.6 J/m², and leave those figures nearly as they are. Only 16 of the listed crystals were compared, so the rest are unchecked, as are films of Sb, Bi and compounds.", "properties": {"work of adhesion": {"bar": "missed, with an error in a change of 0.73 J/m² where at most 0.45 was allowed, and 73% of signs right where 80% were needed", "least_change_taken_as_resolved": "0.8 J/m²"}}, "failed": {"a work of adhesion's change between two substrates": "an error in a change of 0.68 J/m², against a bar of 0.45 and 0.60 for predicting no change"}}, "warnings": ["A barrier below about 1 eV may be no barrier at all, since r²SCAN's Fermi level stops near its own conduction edge, which lies up to 0.8 eV below HSE06's.", "There is no Hubbard U, and no spin unless the metal is a magnet, so electrons that pass to the oxide's cations are poorly described."], "work_of_adhesion_J_per_m2": 1.0, "work_to_part_J_per_m2": 1.0, "work_to_part_before_sides_relax_J_per_m2": 1.25, "work_to_part_by_PET_MAD_J_per_m2": 0.82, "contact_angle_degrees": 133, "metal_surface_energy_J_per_m2": 3.21, "ceramic_surface_energy_mean_of_both_faces_J_per_m2": 0.79, "first_layer_above_highest_ceramic_atom_angstrom": 1.91, "first_layer_to_nearest_ceramic_atom": {"Re–O": {"least_angstrom": 2.06, "mean_angstrom": 2.88}, "Re–Y": {"least_angstrom": 3.46, "mean_angstrom": 3.88}, "Re–V": {"least_angstrom": 3.31, "mean_angstrom": 3.87}}, "in_the_top_angstrom_of_a_cell_of_the_bare_face": "2 O", "area_angstrom2": 89.1, "film_principal_strains": [-0.0055, -0.0244], "angle_as_laid_between_film_shortest_in_plane_bond_and_face_shortest_repeat_degrees": 10.7, "k_mesh": [4, 2, 1], "electron_barrier_with_HSE06_edges_eV": 0.47, "ceramic_HSE06_gap_on_its_mesh_eV": 4.5, "barrier_range_over_the_middle_atoms_eV": 0.2, "barrier_definition": "The bulk's HSE06 conduction edge, lined up on the electrostatic potential at the slab's middle atoms, less the slab's r²SCAN+rVV10 Fermi level. The range is the span of those atoms' line-ups. That span is between single sites of a thin, relaxed slab, and isn't the mean's error. In 173 test designs the innermost atoms alone moved the mean by at most about 0.25 eV.", "bulk_HSE06_and_r2SCAN_edges_seconds_on_16_CPUs": 278, "crystals": ["YVO₄ is indexed in I41/amd, with a = 7.105 Å, c = 6.272 Å, as DFT relaxed it. It started from the Crystallography Open Database's entry 9009764, which PET-MAD relaxed first."], "structure_relaxed_by_PET_MAD": {"cell_angstrom": [[0.0, 7.105, 0.0], [-12.544, 0.0, 0.0], [0.0, 0.0, 29.403]], "elements": ["O", "O", "O", "O", "Y", "Y", "Y", "Y", "V", "V", "O", "O", "V", "V", "O", "O", "O", "O", "O", "O", "O", "O", "O", "O", "O", "O", "O", "O", "Y", "Y", "Y", "Y", "V", "V", "V", "V", "O", "O", "O", "O", "O", "O", "O", "O", "O", "O", "O", "O", "O", "O", "O", "O", "Y", "Y", "Y", "Y", "V", "V", "V", "V", "O", "O", "O", "O", "O", "O", "O", "O", "O", "O", "O", "O", "Re", "Re", "Re", "Re", "Re", "Re", "Re", "Re", "Re", "Re", "Re", "Re", "Re", "Re", "Re", "Re", "Re", "Re", "Re", "Re", "Re", "Re", "Re", "Re", "Re", "Re", "Re", "Re", "Re", "Re", "Re", "Re", "Re", "Re", "Re", "Re", "Re", "Re", "Re", "Re", "Re", "Re", "Re", "Re", "Re", "Re", "Re", "Re", "Re", "Re", "Re", "Re", "Re", "Re", "Re", "Re"], "positions_angstrom": [[-1.967, 0.005, 5.5], [-8.239, 0.005, 5.5], [-2.737, 3.553, 5.5], [-9.009, 3.553, 5.5], [-4.665, 3.552, 6.821], [-10.937, 3.552, 6.821], [-6.311, 0.001, 6.82], [-0.039, 0.001, 6.82], [-3.121, 0.001, 6.69], [-9.393, 0.001, 6.69], [-4.264, 5.805, 6.63], [-10.536, 5.805, 6.63], [-1.582, 3.554, 6.689], [-7.854, 3.554, 6.689], [-4.265, 1.301, 6.636], [-10.537, 1.301, 6.636], [-0.437, 2.254, 6.631], [-6.709, 2.254, 6.631], [-0.438, 4.854, 6.63], [-6.71, 4.854, 6.63], [-2.064, 7.101, 8.069], [-8.335, 7.101, 8.069], [-2.638, 3.553, 8.068], [-8.91, 3.553, 8.068], [-5.8, 7.104, 9.008], [-12.072, 7.104, 9.008], [-5.176, 3.552, 9.008], [-11.448, 3.552, 9.008], [-1.568, 0.0, 10.316], [-7.84, 0.0, 10.316], [-3.136, 3.552, 10.316], [-9.408, 3.552, 10.316], [-6.272, 3.552, 10.316], [0.0, 3.552, 10.316], [-4.704, 0.0, 10.316], [-10.976, 0.0, 10.316], [-1.09, 4.863, 10.316], [-7.362, 4.863, 10.316], [-3.614, 5.794, 10.316], [-9.886, 5.794, 10.316], [-1.09, 2.241, 10.316], [-7.362, 2.241, 10.316], [-3.614, 1.311, 10.316], [-9.886, 1.311, 10.316], [-5.18, 3.565, 11.654], [-11.451, 3.557, 11.654], [-5.797, 0.002, 11.652], [-12.067, -0.017, 11.659], [-2.654, 3.572, 12.575], [-8.912, 3.57, 12.585], [-2.044, 7.13, 12.669], [-8.331, 7.033, 12.574], [-4.707, 3.57, 13.83], [-10.977, 3.529, 13.847], [-6.268, 7.094, 13.826], [0.025, 7.126, 13.856], [-3.136, 7.127, 13.974], [-9.403, 7.094, 13.891], [-1.553, 3.59, 13.87], [-7.837, 3.513, 13.9], [-4.219, 1.336, 13.973], [-10.532, 1.279, 13.845], [-0.473, 2.258, 13.902], [-6.701, 2.237, 13.886], [-4.236, 5.813, 13.922], [-10.464, 5.754, 14.061], [-0.454, 4.902, 13.901], [-6.766, 4.859, 14.018], [-1.997, 0.077, 15.333], [-8.22, 0.122, 15.138], [-2.713, 3.614, 15.155], [-9.013, 3.345, 15.161], [-2.156, 3.829, 17.15], [-1.248, 1.25, 17.211], [-0.334, 5.822, 17.267], [-4.85, 4.387, 17.245], [-3.962, 1.826, 17.268], [-3.032, 6.398, 17.194], [-7.502, 4.855, 17.275], [-6.576, 2.324, 17.251], [-5.693, 6.889, 17.254], [-10.233, 5.385, 17.257], [-9.315, 2.856, 17.153], [-8.404, 0.289, 17.183], [-12.035, 3.316, 17.255], [-11.112, 0.818, 17.253], [-3.321, 4.836, 19.374], [-2.426, 2.32, 19.369], [-1.555, 6.878, 19.401], [-6.029, 5.348, 19.435], [-5.137, 2.815, 19.417], [-4.227, 0.271, 19.402], [-8.717, 5.875, 19.4], [-7.84, 3.317, 19.379], [-6.934, 0.78, 19.394], [-11.405, 6.367, 19.414], [-10.5, 3.821, 19.366], [-9.607, 1.292, 19.404], [-0.647, 4.338, 19.437], [-12.304, 1.794, 19.42], [-2.138, 3.834, 21.678], [-1.242, 1.297, 21.678], [-0.346, 5.864, 21.678], [-4.826, 4.342, 21.678], [-3.93, 1.804, 21.678], [-3.034, 6.372, 21.678], [-7.514, 4.849, 21.678], [-6.618, 2.312, 21.678], [-5.722, 6.879, 21.678], [-10.202, 5.357, 21.678], [-9.306, 2.819, 21.678], [-8.41, 0.282, 21.678], [-11.994, 3.327, 21.678], [-11.098, 0.789, 21.678], [-3.332, 4.849, 23.903], [-2.436, 2.312, 23.903], [-1.541, 6.879, 23.903], [-6.02, 5.357, 23.903], [-5.124, 2.819, 23.903], [-4.228, 0.282, 23.903], [-8.708, 5.864, 23.903], [-7.812, 3.327, 23.903], [-6.916, 0.789, 23.903], [-11.396, 6.372, 23.903], [-10.5, 3.834, 23.903], [-9.604, 1.297, 23.903], [-0.645, 4.342, 23.903], [-12.292, 1.804, 23.903]]}, "structure_relaxed_by_DFT": {"cell_angstrom": [[0.0, 7.105, 0.0], [-12.544, 0.0, 0.0], [0.0, 0.0, 29.403]], "elements": ["O", "O", "O", "O", "Y", "Y", "Y", "Y", "V", "V", "O", "O", "V", "V", "O", "O", "O", "O", "O", "O", "O", "O", "O", "O", "O", "O", "O", "O", "Y", "Y", "Y", "Y", "V", "V", "V", "V", "O", "O", "O", "O", "O", "O", "O", "O", "O", "O", "O", "O", "O", "O", "O", "O", "Y", "Y", "Y", "Y", "V", "V", "V", "V", "O", "O", "O", "O", "O", "O", "O", "O", "O", "O", "O", "O", "Re", "Re", "Re", "Re", "Re", "Re", "Re", "Re", "Re", "Re", "Re", "Re", "Re", "Re", "Re", "Re", "Re", "Re", "Re", "Re", "Re", "Re", "Re", "Re", "Re", "Re", "Re", "Re", "Re", "Re", "Re", "Re", "Re", "Re", "Re", "Re", "Re", "Re", "Re", "Re", "Re", "Re", "Re", "Re", "Re", "Re", "Re", "Re", "Re", "Re", "Re", "Re", "Re", "Re", "Re", "Re"], "positions_angstrom": [[-1.967, 0.005, 5.5], [-8.239, 0.005, 5.5], [-2.737, 3.553, 5.5], [-9.009, 3.553, 5.5], [-4.665, 3.552, 6.821], [-10.937, 3.552, 6.821], [-6.311, 0.001, 6.82], [-0.039, 0.001, 6.82], [-3.121, 0.001, 6.69], [-9.393, 0.001, 6.69], [-4.264, 5.805, 6.63], [-10.536, 5.805, 6.63], [-1.582, 3.554, 6.689], [-7.854, 3.554, 6.689], [-4.265, 1.301, 6.636], [-10.537, 1.301, 6.636], [-0.437, 2.254, 6.631], [-6.709, 2.254, 6.631], [-0.438, 4.854, 6.63], [-6.71, 4.854, 6.63], [-2.064, 7.101, 8.069], [-8.335, 7.101, 8.069], [-2.638, 3.553, 8.068], [-8.91, 3.553, 8.068], [-5.8, 7.104, 9.008], [-12.072, 7.104, 9.008], [-5.176, 3.552, 9.008], [-11.448, 3.552, 9.008], [-1.568, 0.0, 10.316], [-7.84, 0.0, 10.316], [-3.136, 3.552, 10.316], [-9.408, 3.552, 10.316], [-6.272, 3.552, 10.316], [0.0, 3.552, 10.316], [-4.704, 0.0, 10.316], [-10.976, 0.0, 10.316], [-1.09, 4.863, 10.316], [-7.362, 4.863, 10.316], [-3.614, 5.794, 10.316], [-9.886, 5.794, 10.316], [-1.09, 2.241, 10.316], [-7.362, 2.241, 10.316], [-3.614, 1.311, 10.316], [-9.886, 1.311, 10.316], [-5.195, 3.565, 11.642], [-11.457, 3.553, 11.631], [-5.782, 0.01, 11.64], [-12.068, -0.016, 11.633], [-2.689, 3.578, 12.533], [-8.943, 3.547, 12.539], [-2.036, 7.126, 12.645], [-8.288, 7.068, 12.519], [-4.714, 3.592, 13.858], [-10.984, 3.522, 13.852], [-6.281, 7.106, 13.865], [0.013, 7.126, 13.865], [-3.138, 7.131, 13.96], [-9.417, 7.1, 13.802], [-1.552, 3.597, 13.807], [-7.852, 3.505, 13.852], [-4.2, 1.355, 13.933], [-10.565, 1.277, 13.779], [-0.481, 2.257, 13.846], [-6.69, 2.243, 13.844], [-4.259, 5.829, 13.849], [-10.462, 5.748, 13.953], [-0.436, 4.9, 13.826], [-6.805, 4.869, 13.949], [-1.975, 0.052, 15.31], [-8.307, 0.14, 15.09], [-2.666, 3.659, 15.116], [-9.017, 3.315, 15.116], [-2.141, 3.817, 17.14], [-1.232, 1.247, 17.177], [-0.317, 5.802, 17.272], [-4.824, 4.37, 17.257], [-3.937, 1.813, 17.275], [-3.036, 6.376, 17.178], [-7.472, 4.846, 17.282], [-6.574, 2.302, 17.245], [-5.666, 6.871, 17.264], [-10.21, 5.368, 17.272], [-9.313, 2.849, 17.104], [-8.368, 0.267, 17.152], [-12.016, 3.283, 17.259], [-11.085, 0.799, 17.226], [-3.305, 4.829, 19.332], [-2.409, 2.314, 19.326], [-1.532, 6.876, 19.318], [-6.015, 5.339, 19.37], [-5.111, 2.8, 19.372], [-4.209, 0.265, 19.364], [-8.7, 5.865, 19.358], [-7.82, 3.303, 19.326], [-6.918, 0.775, 19.347], [-11.383, 6.356, 19.365], [-10.486, 3.81, 19.335], [-9.585, 1.28, 19.322], [-0.637, 4.328, 19.369], [-12.28, 1.783, 19.344], [-2.119, 3.841, 21.664], [-1.223, 1.304, 21.664], [-0.327, 5.871, 21.664], [-4.807, 4.348, 21.664], [-3.911, 1.811, 21.664], [-3.015, 6.378, 21.664], [-7.495, 4.856, 21.664], [-6.599, 2.318, 21.664], [-5.703, 6.886, 21.664], [-10.183, 5.363, 21.664], [-9.287, 2.826, 21.664], [-8.391, 0.289, 21.664], [-11.975, 3.334, 21.664], [-11.079, 0.796, 21.664], [-3.314, 4.856, 23.888], [-2.418, 2.318, 23.888], [-1.522, 6.886, 23.888], [-6.002, 5.363, 23.888], [-5.106, 2.826, 23.888], [-4.21, 0.288, 23.888], [-8.69, 5.871, 23.888], [-7.794, 3.333, 23.888], [-6.898, 0.796, 23.888], [-11.378, 6.378, 23.888], [-10.482, 3.841, 23.888], [-9.586, 1.304, 23.888], [-0.626, 4.348, 23.888], [-12.274, 1.811, 23.888]]}, "run_times": ["search of a film's placings with PET-MAD (128 atoms): 109 s on 16 vCPUs (AMD EPYC).", "r²SCAN+rVV10 relaxation of a slab, 5 runs (56 to 128 atoms): 44 to 785 s each on 16 vCPUs (AMD EPYC).", "r²SCAN+rVV10 levels of a slab (128 atoms): 131 s on 16 vCPUs (AMD EPYC)."]}